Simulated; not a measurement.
{"formula": "TmBi2O4Cl", "space_group": "P4/mmm", "property": "lattice thermal conductivity", "of": {"temperature_K": 300}, "method": {"name": "the phonons' Boltzmann equation with three-phonon, four-phonon and isotope scattering, and wave-like tunnelling between branches, on forces from r²SCAN", "program": "Our DFT code, phono3py 4.13 and FourPhonon 1.3, with our own scripts for the force constants", "known_error": "In our test of r²SCAN near 300 K on 44 crystals that are bonded in three dimensions, it lay typically 13% above single crystals' measured values and 50% above polycrystals', and one in ten was off by a factor of 2."}, "notes": ["The conductivity is a mean over directions, for the perfect lattice as it is at 0 K, whether or not that survives to this temperature.", "The force constants were fitted to the forces in 90 randomly displaced supercells, with Born charges found by perturbation theory in our DFT code with r²SCAN.", "The strongest bonds set the cubic forces' share, which says little of a loosely held atom.", "The carriers' medians are weighted by the heat that each mode carries, and that of the free path needn't be the product of the other two. These medians follow whichever modes still carry the heat, so more scattering can raise them.", "The carriers' speed along a direction is only its part that way, and the figures that name no direction are of the mean.", "Branches are counted from the lowest at each wavevector.", "The phonons' mesh has 1,575 wavevectors, and a listed mode's share of the heat is that of all its equivalent wavevectors together. The modes nearest Γ also stand for the longer waves that the mesh misses, so their shares, and those of the lowest frequencies, depend on the mesh.", "Tunnelling between branches is in the conductivity, and is left out of the shares of the heat and of the medians.", "The grains' walls are taken to scatter every phonon. The values by axis within one grain have the bulk crystal's tunnelling.", "The 4f levels of Tm, which scatter phonons and hold heat in a real crystal, are left out.", "Wavevectors q are in the reciprocal axes of the conventional cell.", "The vibrations are calculated without spin–orbit coupling, which can shift them with such heavy atoms.", "Our tests of these vibrations against measurement had no crystal with a partly filled 4f shell in the core.", "The remaining notes are on the crystal's structure and ground state.", "Tm is calculated as trivalent, with its 4f electrons held in the core, so their moment and levels are left out. Its PAW file is pslibrary's, regenerated with an added f projector that was set by agreement with VASP.", "Tm's empty 4f level may really lie below the conduction band, and narrow the gap.", "The gap in r²SCAN is typically 20 to 30% too narrow, by our tests.", "With spin–orbit coupling a gap in r²SCAN is usually too narrow, so it needn't be nearer the real one than the gap without.", "The ground state's values with spin–orbit coupling are our DFT code's without it, plus the changes that VASP finds in r²SCAN, since our DFT code can't add it with our PAW files that hold 4f electrons in the core."], "caution": "Some of these results are doubtful; see the notes after them.", "values": {"conductivity_W_per_m_K": 6.3, "conductivity_by_axis_W_per_m_K": {"a": 8.9, "b": 8.9, "c": 1.1}, "isotopically_pure_conductivity_W_per_m_K": 6.3, "conductivity_in_100_nm_grains_W_per_m_K": 4.7, "conductivity_by_axis_within_one_100_nm_grain_W_per_m_K": {"a": 6.7, "b": 6.7, "c": 0.82}, "frequency_below_which_heat_is_carried_in_100_nm_grains_cm-1": {"50%": 75, "90%": 335}, "percent_of_heat_by_the_lowest_three_branches_in_100_nm_grains": 57, "lattice_thermal_diffusivity_mm2_per_s": 2.9, "isochoric_heat_capacity_MJ_per_m3_K": 2.15, "heat_carriers": {"median_free_path_nm": 25, "median_speed_km_per_s": 2.2, "median_lifetime_ps": 11, "percent_of_heat_capacity_that_carries_half_the_heat": 3.0}, "heat_carriers_along_the_best_direction": {"median_speed_km_per_s": 2.1, "median_lifetime_ps": 11, "percent_of_heat_capacity_that_carries_half_the_heat": 1.9}, "heat_carriers_along_the_worst_direction": {"median_speed_km_per_s": 1.3, "median_lifetime_ps": 24, "percent_of_heat_capacity_that_carries_half_the_heat": 0.3}, "frequency_below_which_heat_is_carried_cm-1": {"50%": 61, "90%": 314}, "percent_of_heat_by_frequency_cm-1": {"0 to 50": 38, "50 to 100": 39, "100 to 150": 8, "150 to 200": 1, "200 to 250": 1, "250 to 300": 2, "300 to 350": 5, "350 to 400": 3, "over 400": 3}, "percent_of_heat_by_branch": {"1": 18, "2": 27, "3": 22, "4": 7, "5": 5, "6": 1, "7 to 24": 21}, "modes_that_carry_the_most_heat": [{"branch": 2, "at": "q = (1/15, 0, 0)", "equivalent_wavevectors": 4, "frequency_cm-1": 19, "speed_km_per_s": 3.2, "lifetime_ps": 140, "percent_of_heat": 3.5}, {"branch": 3, "at": "q = (1/15, 0, 0)", "equivalent_wavevectors": 4, "frequency_cm-1": 27, "speed_km_per_s": 4.5, "lifetime_ps": 45, "percent_of_heat": 2.3}, {"branch": 3, "at": "q = (1/15, 1/15, 1/7)", "equivalent_wavevectors": 8, "frequency_cm-1": 43, "speed_km_per_s": 4.6, "lifetime_ps": 24, "percent_of_heat": 1.8}, {"branch": 3, "at": "q = (1/15, 0, 1/7)", "equivalent_wavevectors": 8, "frequency_cm-1": 29, "speed_km_per_s": 4.0, "lifetime_ps": 24, "percent_of_heat": 1.6}, {"branch": 2, "at": "q = (2/15, 1/15, 1/7)", "equivalent_wavevectors": 16, "frequency_cm-1": 33, "speed_km_per_s": 2.8, "lifetime_ps": 32, "percent_of_heat": 1.5}, {"branch": 3, "at": "q = (2/15, 1/15, 1/7)", "equivalent_wavevectors": 16, "frequency_cm-1": 61, "speed_km_per_s": 3.9, "lifetime_ps": 14, "percent_of_heat": 1.3}, {"branch": 3, "at": "q = (1/15, 1/15, 0)", "equivalent_wavevectors": 4, "frequency_cm-1": 42, "speed_km_per_s": 4.8, "lifetime_ps": 25, "percent_of_heat": 1.2}, {"branch": 2, "at": "q = (2/15, 1/15, 0)", "equivalent_wavevectors": 8, "frequency_cm-1": 32, "speed_km_per_s": 2.9, "lifetime_ps": 44, "percent_of_heat": 1.2}], "heat_capacity_weighted_anharmonic_linewidth_percent_of_frequency": 2.8, "cubic_forces_at_classical_thermal_displacements_percent_of_harmonic": 15, "four_phonon_percent_of_heat_carrying_phonons_scattering": 7, "tunnelling_percent_of_conductivity": 4}, "structure": {"cell": {"a": 3.83, "c": 8.946}, "sites": [["Tm", "1a", 0, 0, 0], ["Bi", "2h", 0.5, 0.5, 0.2756], ["O", "4i", 0, 0.5, 0.1502], ["Cl", "1b", 0, 0, 0.5]], "relaxed_in": "r²SCAN", "starting_structure": "a measured one from the Crystallography Open Database"}, "ground_state": {"method": "r²SCAN", "program": "our DFT code", "energy_above_hull_meV_per_atom": 0, "magnetic_order_without_4f_moments": "none"}, "notes_on_the_results": {"notes": ["The conductivity would be 10% higher without four-phonon scattering, and unchanged in the relaxation-time approximation.", "Our own correction for the longest sound waves, which phono3py's mesh samples poorly, gives 6% of the conductivity.", "Tunnelling isn't calculated again for the mean values without four-phonon scattering, with one isotope of each element and in grains, but is held at 0.23 W/(m K).", "By the fitted force constants, the lowest optical mode at Γ is 59 cm⁻¹, moving the atoms mostly perpendicular to c, with 96% of its kinetic energy on Bi; and the lowest mode of the waves that double the cell, at Z, is 22 cm⁻¹, moving the atoms mostly perpendicular to c, with 67% of its kinetic energy on Bi and 25% on Tm. Under 40 cm⁻¹ the fit can be off by tens of cm⁻¹, and can hide a weak instability.", "A separate calculation of its harmonic spectrum, by frozen waves, found no imaginary mode at its own wavevectors.", "The remaining notes are on the crystal's structure and ground state.", "The ground state's band edges weren't searched for again with spin–orbit coupling, so its gap with that may be too wide."]}, "run_times": {"this_property": ["Drawing of randomly displaced supercells: 1 s on 4 vCPUs (AMD EPYC).", "Our DFT code, r²SCAN single point, 94 runs: from 13 s (24 atoms, 12 k-points) to 35 s (40 atoms, 2×2×2 k-mesh) on 4 vCPUs (AMD EPYC), summing to 36 min.", "Our DFT code, r²SCAN DFPT permittivity and Born charges with their ground state (8 atoms, 100 k-points, 400-point k-mesh for the field's response in a reduced basis, 1,176-point k-mesh for the sum of the electric susceptibility): 1.8 min on 4 vCPUs (AMD EPYC).", "phono3py and FourPhonon, phonon Boltzmann transport with three-phonon scattering and randomly sampled four-phonon processes, after a fit of force constants to given forces (8 atoms, 1,575 three-phonon q-points): 3.6 min on 16 vCPUs (Intel Xeon).", "Together these used 3.5 vCPU-hours."]}}